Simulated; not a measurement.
{"formula": "GdCBr", "space_group": "C2/m", "property": "band gap", "method": {"name": "HSE06, without phonons or spin–orbit coupling", "program": "dft", "known_error": "In our tests HSE06 left no gap in two magnets that are measured to have one of about 1 eV or more."}, "notes": ["The calculation keeps the crystal's symmetry, so it could miss a gap that needs orbitals or charges to order, or atoms to pair.", "The remaining notes are on the crystal's structure and ground state.", "Without a U, r²SCAN+rVV10 can turn an insulating oxide or halide with moments into a metal."], "caution": "The crystal's structure or ground state is in some doubt; see the notes after the results.", "structure": {"cell": {"a": 7.033, "b": 3.83, "c": 9.888, "beta": 94.62}, "sites": [["Gd", "4i", 0.144, 0, 0.1496], ["C", "4i", 0.4257, 0, 0.0373], ["Br", "4i", 0.1761, 0, 0.6598]], "relaxed_in": "r²SCAN+rVV10", "starting_structure": "a calculated one from the Materials Project"}, "values": {"band_gap_eV": 0.0}, "ground_state": {"method": "r²SCAN+rVV10", "program": "dft", "energy_above_hull_meV_per_atom": 0, "band_gap_eV": 0.0, "magnetic_order": "antiferromagnetic"}, "notes_on_the_results": {"notes": ["The valence and conduction bands overlap, by at least 0.56 eV.", "The remaining notes are on the crystal's structure and ground state.", "r²SCAN+rVV10 can choose the wrong magnetic order in a metal."]}, "run_times": {"this_property": ["HSE06 single point with band energies (12 atoms, 72 k-points, bands at 12 k-points, spin-polarised): 14 min on 16 vCPUs (AMD EPYC).", "HSE06 single point with band energies (12 atoms, 72 k-points, bands at 12 k-points, spin-polarised): 6.8 min on 32 vCPUs (AMD EPYC).", "PBEsol+U single point, 2 runs (12 atoms, 12 k-points, spin-polarised): 9 s each on 4 vCPUs (AMD EPYC).", "PBEsol+U search for the lowest filling of the orbitals (12 atoms, 12 k-points, spin-polarised, light settings): 37 s on 4 vCPUs (AMD EPYC).", "Together these used 7.5 vCPU-hours."]}}